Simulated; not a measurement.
{"material": "amorphous Ga₀.₈B₀.₂O₀.₉₁N₀.₃₉ on GaN", "family": "amorphous insulators on GaN and silicon carbide", "design": {"channel": "GaN", "host": "Ga", "guest": "B", "share": 0.2, "nitrogen": 0.3}, "what": "one periodic stack of amorphous Ga₀.₈B₀.₂O₀.₉₁N₀.₃₉ and GaN(0001), with two interfaces", "formula": "Ga168B12H18N146O60", "method": "Quenched from the melt with the learned potential PET-MAD, and partly relaxed in r²SCAN with the channel's inner planes held. The barriers use this stack's line-up, HSE06 edges for the channel, and dielectric-dependent PBE0 edges for the vibrating glass. The channel is two mirrored halves, whose backs are capped with hydrogen and face each other across a gap.", "check_against_measurements": {"summary": "Barriers for holes were compared with 18 photoemission values from three groups, mostly of simple oxides on GaN. A change of insulator within one group's values was 0.63 eV off, against 1.03 eV for predicting no change, but among the metal oxides alone it was hardly better than predicting no change. Barriers for electrons failed the same check (1.6 eV off, no better than no change), and oxynitrides, the interface's own dipole and the other properties are unchecked.", "properties": {"barrier for holes": {"bar": "missed, with an error in a change of 0.63 eV, where 0.5 was allowed and predicting no change gives 1.03", "least_change_taken_as_resolved": "0.65 eV"}}, "failed": {"barrier for electrons": "an error in a change of 1.63 eV, against a bar of 0.50 and 1.60 for predicting no change"}}, "known_limit": "Against 12 measured cases on GaN and SiC, ten of this method's conduction edges were within about 0.8 eV, as often high as low. MgO's was about 3 eV too low, and that of an oxide of Al and Ti 1.5 eV too high. So a change in the barrier for electrons between insulators was no better than predicting none.", "caveats": ["By our own rule, a cell is partly crystallised if its cations' strongest Bragg peak is over half a perfect crystal's. Glassy ones have 0.15 to 0.4 of it, and some lie between.", "The hybrid's gaps of these glasses can miss those of real films by about 2 eV either way. Silica's is 9.9 eV against a measured 8.9 (Afanas'ev and Stesmans, 2000), and MgO's barriers on GaN are 2.3 eV for holes and 0.1 for electrons, against a measured 1.2 and 2.8 (Supardan and colleagues, 2019)."], "against_photoemission": "This very pair wasn't compared. In the check's Ga₂O₃ on GaN, the insulator's conduction edge over the channel's valence edge is 0.38 eV below one group's measured value, and the barrier for holes is within 0.1 eV of one group's measured value. Nitrogen moves the valence edge, and this design may miss by another amount.", "quench_ps": 13.8, "partly_crystallised": false, "strongest_bragg_peak_of_the_cations": 0.314, "barriers_ev": {"electrons": 2.059, "holes": -1.246}, "r2scan_gap_at_one_k_point_ev": 0.294, "largest_force_left_ev_angstrom": 0.044, "structure_from_learned_potential": {"lattice_angstrom": [[9.567, 5.524, 0.0], [-9.567, 5.524, 0.0], [0.0, 0.0, 48.284]], "sites_fractional": [["Ga", 0.9949, 0.4951, 0.5808], ["Ga", 0.1607, 0.8317, 0.5802], ["Ga", 0.9976, 0.0024, 0.5824], ["Ga", 0.1628, 0.3317, 0.5785], ["Ga", 0.3319, 0.6714, 0.5817], ["Ga", 0.3296, 0.1706, 0.5782], ["Ga", 0.4954, 0.5073, 0.583], ["Ga", 0.6643, 0.8428, 0.5827], ["Ga", 0.49, 0.9978, 0.5781], ["Ga", 0.6638, 0.3381, 0.5792], ["Ga", 0.8303, 0.668, 0.5799], ["Ga", 0.8223, 0.1613, 0.5793], ["N", 0.1619, 0.6639, 0.5678], ["N", 0.3242, 0.0002, 0.5666], ["N", 0.1619, 0.166, 0.5669], ["N", 0.3302, 0.5031, 0.5682], ["N", 0.4965, 0.8345, 0.5673], ["N", 0.4984, 0.3422, 0.5676], ["N", 0.663, 0.6725, 0.5698], ["N", 0.831, 0.0003, 0.5678], ["N", 0.6582, 0.1679, 0.5671], ["N", 0.8318, 0.501, 0.5673], ["N", 0.9957, 0.835, 0.5683], ["N", 0.9928, 0.328, 0.5677], ["Ga", 0.1665, 0.6661, 0.5273], ["Ga", 0.3317, 0.9996, 0.5264], ["Ga", 0.1653, 0.1658, 0.5266], ["Ga", 0.3339, 0.5011, 0.5273], ["Ga", 0.4997, 0.8327, 0.527], ["Ga", 0.5001, 0.3353, 0.527], ["Ga", 0.6657, 0.6675, 0.528], ["Ga", 0.8332, 0.9993, 0.5273], ["Ga", 0.6657, 0.167, 0.5265], ["Ga", 0.8338, 0.5003, 0.5268], ["Ga", 0.9997, 0.834, 0.5274], ["Ga", 0.999, 0.3329, 0.5269], ["N", 0.0, 0.5, 0.5141], ["N", 0.1667, 0.8333, 0.5141], ["N", 0.0, 0.0, 0.5141], ["N", 0.1667, 0.3333, 0.5141], ["N", 0.3333, 0.6667, 0.5141], ["N", 0.3333, 0.1667, 0.5141], ["N", 0.5, 0.5, 0.5141], ["N", 0.6667, 0.8333, 0.5141], ["N", 0.5, 0.0, 0.5141], ["N", 0.6667, 0.3333, 0.5141], ["N", 0.8333, 0.6667, 0.5141], ["N", 0.8333, 0.1667, 0.5141], ["Ga", 0.0, 0.5, 0.4735], ["Ga", 0.1667, 0.8333, 0.4735], ["Ga", 0.0, 0.0, 0.4735], ["Ga", 0.1667, 0.3333, 0.4735], ["Ga", 0.3333, 0.6667, 0.4735], ["Ga", 0.3333, 0.1667, 0.4735], ["Ga", 0.5, 0.5, 0.4735], ["Ga", 0.6667, 0.8333, 0.4735], ["Ga", 0.5, 0.0, 0.4735], ["Ga", 0.6667, 0.3333, 0.4735], ["Ga", 0.8333, 0.6667, 0.4735], ["Ga", 0.8333, 0.1667, 0.4735], ["N", 0.1667, 0.6667, 0.4603], ["N", 0.3333, 1.0, 0.4603], ["N", 0.1667, 0.1667, 0.4603], ["N", 0.3333, 0.5, 0.4603], ["N", 0.5, 0.8333, 0.4603], ["N", 0.5, 0.3333, 0.4603], ["N", 0.6667, 0.6667, 0.4603], ["N", 0.8333, 1.0, 0.4603], ["N", 0.6667, 0.1667, 0.4603], ["N", 0.8333, 0.5, 0.4603], ["N", 0.0, 0.8333, 0.4603], ["N", 1.0, 0.3333, 0.4603], ["Ga", 0.1667, 0.6667, 0.4197], ["Ga", 0.3333, 1.0, 0.4197], ["Ga", 0.1667, 0.1667, 0.4197], ["Ga", 0.3333, 0.5, 0.4197], ["Ga", 0.5, 0.8333, 0.4197], ["Ga", 0.5, 0.3333, 0.4197], ["Ga", 0.6667, 0.6667, 0.4197], ["Ga", 0.8333, 1.0, 0.4197], ["Ga", 0.6667, 0.1667, 0.4197], ["Ga", 0.8333, 0.5, 0.4197], ["Ga", 0.0, 0.8333, 0.4197], ["Ga", 1.0, 0.3333, 0.4197], ["N", 0.0, 0.5, 0.4065], ["N", 0.1667, 0.8333, 0.4065], ["N", 0.0, 0.0, 0.4065], ["N", 0.1667, 0.3333, 0.4065], ["N", 0.3333, 0.6667, 0.4065], ["N", 0.3333, 0.1667, 0.4065], ["N", 0.5, 0.5, 0.4065], ["N", 0.6667, 0.8333, 0.4065], ["N", 0.5, 0.0, 0.4065], ["N", 0.6667, 0.3333, 0.4065], ["N", 0.8333, 0.6667, 0.4065], ["N", 0.8333, 0.1667, 0.4065], ["Ga", 0.0, 0.5, 0.3659], ["Ga", 0.1667, 0.8333, 0.3659], ["Ga", 0.0, 0.0, 0.3659], ["Ga", 0.1667, 0.3333, 0.3659], ["Ga", 0.3333, 0.6667, 0.3659], ["Ga", 0.3333, 0.1667, 0.3659], ["Ga", 0.5, 0.5, 0.3659], ["Ga", 0.6667, 0.8333, 0.3659], ["Ga", 0.5, 0.0, 0.3659], ["Ga", 0.6667, 0.3333, 0.3659], ["Ga", 0.8333, 0.6667, 0.3659], ["Ga", 0.8333, 0.1667, 0.3659], ["N", 0.1667, 0.6667, 0.3527], ["N", 0.3333, 1.0, 0.3527], ["N", 0.1667, 0.1667, 0.3527], ["N", 0.3333, 0.5, 0.3527], ["N", 0.5, 0.8333, 0.3527], ["N", 0.5, 0.3333, 0.3527], ["N", 0.6667, 0.6667, 0.3527], ["N", 0.8333, 1.0, 0.3527], ["N", 0.6667, 0.1667, 0.3527], ["N", 0.8333, 0.5, 0.3527], ["N", 0.0, 0.8333, 0.3527], ["N", 1.0, 0.3333, 0.3527], ["H", 0.3333, 1.0, 0.3316], ["H", 0.1667, 0.1667, 0.3316], ["H", 0.3333, 0.5, 0.3316], ["H", 0.5, 0.8333, 0.3316], ["H", 0.6667, 0.6667, 0.3316], ["H", 0.6667, 0.1667, 0.3316], ["H", 0.8333, 0.5, 0.3316], ["H", 0.0, 0.8333, 0.3316], ["H", 1.0, 0.3333, 0.3316], ["Ga", 0.0042, 0.4943, 0.9992], ["Ga", 0.1708, 0.8298, 0.0034], ["Ga", 0.9992, 0.9943, 0.0021], ["Ga", 0.1731, 0.3294, 0.9999], ["Ga", 0.3343, 0.6641, 0.0003], ["Ga", 0.3331, 0.161, 0.0028], ["Ga", 0.5046, 0.5018, 1.0], ["Ga", 0.6649, 0.8217, 0.9993], ["Ga", 0.5052, 0.9955, 0.001], ["Ga", 0.6703, 0.3269, 0.0007], ["Ga", 0.8387, 0.6603, 0.0017], ["Ga", 0.8372, 0.1594, 0.0004], ["N", 0.1669, 0.661, 0.0139], ["N", 0.3386, 0.9966, 0.0144], ["N", 0.166, 0.1614, 0.0141], ["N", 0.3372, 0.498, 0.0134], ["N", 0.5025, 0.828, 0.0136], ["N", 0.5029, 0.3321, 0.0119], ["N", 0.6724, 0.6616, 0.0135], ["N", 0.8301, 0.9903, 0.0136], ["N", 0.6706, 0.1621, 0.0138], ["N", 0.8368, 0.4934, 0.0134], ["N", 0.0029, 0.8293, 0.0141], ["N", 0.0044, 0.3287, 0.0129], ["Ga", 0.1665, 0.665, 0.0543], ["Ga", 0.3345, 0.9996, 0.0547], ["Ga", 0.1662, 0.1666, 0.0545], ["Ga", 0.3337, 0.4998, 0.0539], ["Ga", 0.5006, 0.8326, 0.054], ["Ga", 0.5011, 0.3342, 0.0537], ["Ga", 0.6673, 0.6666, 0.0541], ["Ga", 0.8321, 0.9987, 0.054], ["Ga", 0.6674, 0.166, 0.0541], ["Ga", 0.8343, 0.499, 0.054], ["Ga", 0.0001, 0.8329, 0.0547], ["Ga", 0.0005, 0.3329, 0.0536], ["N", 0.0, 0.5, 0.067], ["N", 0.1667, 0.8333, 0.067], ["N", 0.0, 0.0, 0.067], ["N", 0.1667, 0.3333, 0.067], ["N", 0.3333, 0.6667, 0.067], ["N", 0.3333, 0.1667, 0.067], ["N", 0.5, 0.5, 0.067], ["N", 0.6667, 0.8333, 0.067], ["N", 0.5, 0.0, 0.067], ["N", 0.6667, 0.3333, 0.067], ["N", 0.8333, 0.6667, 0.067], ["N", 0.8333, 0.1667, 0.067], ["Ga", 0.0, 0.5, 0.1076], ["Ga", 0.1667, 0.8333, 0.1076], ["Ga", 0.0, 0.0, 0.1076], ["Ga", 0.1667, 0.3333, 0.1076], ["Ga", 0.3333, 0.6667, 0.1076], ["Ga", 0.3333, 0.1667, 0.1076], ["Ga", 0.5, 0.5, 0.1076], ["Ga", 0.6667, 0.8333, 0.1076], ["Ga", 0.5, 0.0, 0.1076], ["Ga", 0.6667, 0.3333, 0.1076], ["Ga", 0.8333, 0.6667, 0.1076], ["Ga", 0.8333, 0.1667, 0.1076], ["N", 0.1667, 0.6667, 0.1208], ["N", 0.3333, 1.0, 0.1208], ["N", 0.1667, 0.1667, 0.1208], ["N", 0.3333, 0.5, 0.1208], ["N", 0.5, 0.8333, 0.1208], ["N", 0.5, 0.3333, 0.1208], ["N", 0.6667, 0.6667, 0.1208], ["N", 0.8333, 1.0, 0.1208], ["N", 0.6667, 0.1667, 0.1208], ["N", 0.8333, 0.5, 0.1208], ["N", 0.0, 0.8333, 0.1208], ["N", 1.0, 0.3333, 0.1208], ["Ga", 0.1667, 0.6667, 0.1614], ["Ga", 0.3333, 1.0, 0.1614], ["Ga", 0.1667, 0.1667, 0.1614], ["Ga", 0.3333, 0.5, 0.1614], ["Ga", 0.5, 0.8333, 0.1614], ["Ga", 0.5, 0.3333, 0.1614], ["Ga", 0.6667, 0.6667, 0.1614], ["Ga", 0.8333, 1.0, 0.1614], ["Ga", 0.6667, 0.1667, 0.1614], ["Ga", 0.8333, 0.5, 0.1614], ["Ga", 0.0, 0.8333, 0.1614], ["Ga", 1.0, 0.3333, 0.1614], ["N", 0.0, 0.5, 0.1746], ["N", 0.1667, 0.8333, 0.1746], ["N", 0.0, 0.0, 0.1746], ["N", 0.1667, 0.3333, 0.1746], ["N", 0.3333, 0.6667, 0.1746], ["N", 0.3333, 0.1667, 0.1746], ["N", 0.5, 0.5, 0.1746], ["N", 0.6667, 0.8333, 0.1746], ["N", 0.5, 0.0, 0.1746], ["N", 0.6667, 0.3333, 0.1746], ["N", 0.8333, 0.6667, 0.1746], ["N", 0.8333, 0.1667, 0.1746], ["Ga", 0.0, 0.5, 0.2152], ["Ga", 0.1667, 0.8333, 0.2152], ["Ga", 0.0, 0.0, 0.2152], ["Ga", 0.1667, 0.3333, 0.2152], ["Ga", 0.3333, 0.6667, 0.2152], ["Ga", 0.3333, 0.1667, 0.2152], ["Ga", 0.5, 0.5, 0.2152], ["Ga", 0.6667, 0.8333, 0.2152], ["Ga", 0.5, 0.0, 0.2152], ["Ga", 0.6667, 0.3333, 0.2152], ["Ga", 0.8333, 0.6667, 0.2152], ["Ga", 0.8333, 0.1667, 0.2152], ["N", 0.1667, 0.6667, 0.2284], ["N", 0.3333, 1.0, 0.2284], ["N", 0.1667, 0.1667, 0.2284], ["N", 0.3333, 0.5, 0.2284], ["N", 0.5, 0.8333, 0.2284], ["N", 0.5, 0.3333, 0.2284], ["N", 0.6667, 0.6667, 0.2284], ["N", 0.8333, 1.0, 0.2284], ["N", 0.6667, 0.1667, 0.2284], ["N", 0.8333, 0.5, 0.2284], ["N", 0.0, 0.8333, 0.2284], ["N", 1.0, 0.3333, 0.2284], ["H", 0.3333, 1.0, 0.2495], ["H", 0.1667, 0.1667, 0.2495], ["H", 0.3333, 0.5, 0.2495], ["H", 0.5, 0.8333, 0.2495], ["H", 0.6667, 0.6667, 0.2495], ["H", 0.6667, 0.1667, 0.2495], ["H", 0.8333, 0.5, 0.2495], ["H", 0.0, 0.8333, 0.2495], ["H", 1.0, 0.3333, 0.2495], ["O", 0.3012, 0.4663, 0.721], ["O", 0.0367, 0.7311, 0.7725], ["N", 0.0072, 0.665, 0.6712], ["O", 0.9634, 0.2281, 0.8264], ["Ga", 0.6802, 0.3898, 0.7528], ["O", 0.867, 0.6537, 0.9629], ["N", 0.8052, 0.3268, 0.6765], ["N", 0.0111, 0.4892, 0.9581], ["N", 0.5258, 0.0815, 0.8241], ["O", 0.9987, 0.0084, 0.62], ["O", 0.2548, 0.4997, 0.6639], ["Ga", 0.4708, 0.3777, 0.7957], ["Ga", 0.6463, 0.0456, 0.7479], ["N", 0.3429, 0.2025, 0.855], ["O", 0.4776, 0.1743, 0.6659], ["Ga", 0.6618, 0.5109, 0.635], ["O", 0.4712, 0.9384, 0.7311], ["Ga", 0.0108, 0.3144, 0.9465], ["O", 0.0435, 0.8578, 0.9129], ["Ga", 0.1497, 0.8973, 0.7917], ["N", 0.8432, 0.1478, 0.9605], ["O", 0.686, 0.1353, 0.91], ["O", 0.3205, 0.3348, 0.8156], ["Ga", 0.14, 0.3413, 0.7438], ["Ga", 0.2548, 0.2224, 0.9402], ["Ga", 0.309, 0.1416, 0.8908], ["Ga", 0.1056, 0.6114, 0.7564], ["B", 0.0238, 0.2038, 0.8489], ["Ga", 0.145, 0.7947, 0.6949], ["Ga", 0.1944, 0.3562, 0.6888], ["O", 0.7388, 0.4255, 0.7166], ["N", 0.1675, 0.2819, 0.8548], ["Ga", 0.4388, 0.6539, 0.8904], ["Ga", 0.8068, 0.4365, 0.8711], ["O", 0.3053, 0.9947, 0.9125], ["O", 0.4526, 0.9954, 0.6163], ["Ga", 0.886, 0.2741, 0.7737], ["Ga", 0.6232, 0.302, 0.6894], ["N", 0.0582, 0.42, 0.7637], ["O", 0.2838, 0.9002, 0.8136], ["Ga", 0.9901, 0.6517, 0.6346], ["B", 0.7224, 0.716, 0.7377], ["O", 0.6506, 0.8818, 0.6201], ["O", 0.8356, 0.3177, 0.8083], ["O", 0.062, 0.6266, 0.7195], ["O", 0.0321, 0.2774, 0.7096], ["O", 0.2209, 0.2254, 0.7389], ["Ga", 0.4978, 0.8293, 0.9449], ["O", 0.7513, 0.6698, 0.7117], ["Ga", 0.0035, 0.8247, 0.9486], ["O", 0.0765, 0.0041, 0.7737], ["Ga", 0.3071, 0.1224, 0.6865], ["O", 0.1754, 0.7357, 0.9115], ["Ga", 0.8795, 0.9362, 0.7779], ["Ga", 0.643, 0.213, 0.7992], ["Ga", 0.8562, 0.3036, 0.6403], ["N", 0.4959, 0.5165, 0.6259], ["O", 0.1722, 0.8322, 0.9635], ["B", 0.6808, 0.0059, 0.6324], ["O", 0.7803, 0.464, 0.911], ["O", 0.0162, 0.8487, 0.8228], ["B", 0.1774, 0.8588, 0.902], ["O", 0.4959, 0.816, 0.9084], ["Ga", 0.4106, 0.3594, 0.7308], ["Ga", 0.821, 0.9717, 0.9466], ["Ga", 0.4934, 0.1668, 0.6295], ["O", 0.429, 0.29, 0.9187], ["O", 0.9564, 0.2169, 0.6578], ["Ga", 0.7258, 0.7662, 0.8864], ["Ga", 0.8443, 0.4858, 0.9456], ["B", 0.6565, 0.5638, 0.6958], ["N", 0.1652, 0.9685, 0.7042], ["Ga", 0.5124, 0.2238, 0.8445], ["O", 0.8267, 0.9349, 0.9103], ["O", 0.3491, 0.1949, 0.6167], ["N", 0.6476, 0.6318, 0.9179], ["Ga", 0.4516, 0.6559, 0.6482], ["Ga", 0.8566, 0.1971, 0.6923], ["Ga", 0.8348, 0.187, 0.888], ["Ga", 0.3389, 0.3403, 0.6359], ["N", 0.3283, 0.6766, 0.6218], ["O", 0.5972, 0.3468, 0.8137], ["B", 0.3665, 0.8887, 0.7563], ["Ga", 0.1645, 0.5007, 0.6325], ["O", 0.688, 0.506, 0.6723], ["Ga", 0.17, 0.6599, 0.944], ["Ga", 0.3166, 0.8339, 0.6366], ["Ga", 0.4715, 0.6427, 0.7132], ["B", 0.4216, 0.9711, 0.8069], ["N", 0.9886, 0.4755, 0.6211], ["O", 0.5161, 0.5024, 0.7007], ["O", 0.5691, 0.6882, 0.8652], ["N", 0.8218, 0.2858, 0.8586], ["Ga", 0.1706, 0.3241, 0.8923], ["Ga", 0.9938, 0.9929, 0.8907], ["Ga", 0.064, 0.1498, 0.6431], ["Ga", 0.5276, 0.9221, 0.6901], ["O", 0.4525, 0.2394, 0.7112], ["Ga", 0.6796, 0.1555, 0.9461], ["O", 0.9739, 0.9623, 0.9636], ["Ga", 0.9095, 0.5173, 0.6956], ["O", 0.6381, 0.0253, 0.6571], ["O", 0.6528, 0.3385, 0.6195], ["Ga", 0.3299, 0.5101, 0.945], ["N", 0.3046, 0.4945, 0.9072], ["O", 0.1823, 0.8871, 0.8737], ["N", 0.8933, 0.8426, 0.8635], ["O", 0.1748, 0.3351, 0.6179], ["O", 0.9495, 0.5856, 0.8567], ["N", 0.3315, 0.6709, 0.9607], ["O", 0.332, 0.8723, 0.6737], ["O", 0.6961, 0.3227, 0.9623], ["N", 0.8265, 0.7599, 0.7593], ["Ga", 0.0207, 0.7661, 0.8571], ["B", 0.911, 0.8746, 0.8327], ["Ga", 0.3457, 0.9986, 0.9486], ["O", 0.8464, 0.9195, 0.8158], ["O", 0.7689, 0.1383, 0.6174], ["O", 0.9343, 0.1114, 0.8691], ["O", 0.2854, 0.9664, 0.7591], ["N", 0.6978, 0.2295, 0.7616], ["N", 0.1889, 0.3321, 0.96], ["O", 0.8278, 0.6407, 0.6186], ["N", 0.6553, 0.8014, 0.9587], ["N", 0.2318, 0.2307, 0.6668], ["B", 0.6165, 0.6605, 0.9447], ["O", 0.8199, 0.0687, 0.7662], ["B", 0.875, 0.2795, 0.8325], ["O", 0.6045, 0.7257, 0.7402], ["N", 0.5274, 0.415, 0.7605], ["B", 0.8939, 0.6773, 0.7664], ["O", 0.6159, 0.3777, 0.8709], ["O", 0.4691, 0.9472, 0.7807], ["Ga", 0.5948, 0.4425, 0.9059], ["O", 0.5116, 0.5417, 0.9608], ["N", 0.5071, 0.9978, 0.9607], ["O", 0.707, 0.0545, 0.7096], ["O", 0.8332, 0.5372, 0.7671], ["B", 0.2823, 0.275, 0.8416], ["O", 0.002, 0.3046, 0.9087], ["N", 0.5102, 0.7477, 0.6816], ["O", 0.2888, 0.7421, 0.756], ["N", 0.1536, 0.1497, 0.9072], ["O", 0.3057, 0.1267, 0.9649], ["Ga", 0.177, 0.0292, 0.7408], ["O", 0.1509, 0.8063, 0.6188]]}, "structure_after_r2scan": {"lattice_angstrom": [[9.567, 5.524, 0.0], [-9.567, 5.524, 0.0], [0.0, 0.0, 48.284]], "sites_fractional": [["Ga", 0.9959, 0.4966, 0.5817], ["Ga", 0.163, 0.8347, 0.5804], ["Ga", 0.0001, 0.006, 0.5829], ["Ga", 0.1645, 0.3342, 0.5794], ["Ga", 0.3332, 0.6741, 0.5823], ["Ga", 0.3312, 0.1731, 0.5785], ["Ga", 0.4973, 0.5094, 0.5835], ["Ga", 0.666, 0.8464, 0.5832], ["Ga", 0.4919, 0.0004, 0.5787], ["Ga", 0.6656, 0.3406, 0.5796], ["Ga", 0.8325, 0.671, 0.5801], ["Ga", 0.8251, 0.1649, 0.5802], ["N", 0.1627, 0.6657, 0.5678], ["N", 0.3263, 0.0028, 0.5665], ["N", 0.1639, 0.1691, 0.5669], ["N", 0.3319, 0.5056, 0.5683], ["N", 0.4981, 0.8371, 0.5674], ["N", 0.5004, 0.3444, 0.5673], ["N", 0.6649, 0.6757, 0.5698], ["N", 0.8329, 0.0034, 0.5679], ["N", 0.6603, 0.1699, 0.5672], ["N", 0.8338, 0.5035, 0.5673], ["N", 0.9976, 0.8382, 0.5682], ["N", 0.9946, 0.3304, 0.5678], ["Ga", 0.1664, 0.6661, 0.5277], ["Ga", 0.332, 1.0, 0.5266], ["Ga", 0.1656, 0.1663, 0.5269], ["Ga", 0.334, 0.5013, 0.5278], ["Ga", 0.4998, 0.833, 0.5273], ["Ga", 0.5004, 0.3357, 0.5272], ["Ga", 0.6658, 0.668, 0.5283], ["Ga", 0.8334, 0.9998, 0.5277], ["Ga", 0.6659, 0.1672, 0.5269], ["Ga", 0.8341, 0.5005, 0.5271], ["Ga", 1.0, 0.8346, 0.5277], ["Ga", 0.9992, 0.333, 0.5273], ["N", 0.0, 0.5, 0.5141], ["N", 0.1667, 0.8333, 0.5141], ["N", 0.0, 0.0, 0.5141], ["N", 0.1667, 0.3333, 0.5141], ["N", 0.3333, 0.6667, 0.5141], ["N", 0.3333, 0.1667, 0.5141], ["N", 0.5, 0.5, 0.5141], ["N", 0.6667, 0.8333, 0.5141], ["N", 0.5, 0.0, 0.5141], ["N", 0.6667, 0.3333, 0.5141], ["N", 0.8333, 0.6667, 0.5141], ["N", 0.8333, 0.1667, 0.5141], ["Ga", 0.0, 0.5, 0.4735], ["Ga", 0.1667, 0.8333, 0.4735], ["Ga", 0.0, 0.0, 0.4735], ["Ga", 0.1667, 0.3333, 0.4735], ["Ga", 0.3333, 0.6667, 0.4735], ["Ga", 0.3333, 0.1667, 0.4735], ["Ga", 0.5, 0.5, 0.4735], ["Ga", 0.6667, 0.8333, 0.4735], ["Ga", 0.5, 0.0, 0.4735], ["Ga", 0.6667, 0.3333, 0.4735], ["Ga", 0.8333, 0.6667, 0.4735], ["Ga", 0.8333, 0.1667, 0.4735], ["N", 0.1667, 0.6667, 0.4603], ["N", 0.3333, 1.0, 0.4603], ["N", 0.1667, 0.1667, 0.4603], ["N", 0.3333, 0.5, 0.4603], ["N", 0.5, 0.8333, 0.4603], ["N", 0.5, 0.3333, 0.4603], ["N", 0.6667, 0.6667, 0.4603], ["N", 0.8333, 1.0, 0.4603], ["N", 0.6667, 0.1667, 0.4603], ["N", 0.8333, 0.5, 0.4603], ["N", 0.0, 0.8333, 0.4603], ["N", 1.0, 0.3333, 0.4603], ["Ga", 0.1667, 0.6667, 0.4197], ["Ga", 0.3333, 1.0, 0.4197], ["Ga", 0.1667, 0.1667, 0.4197], ["Ga", 0.3333, 0.5, 0.4197], ["Ga", 0.5, 0.8333, 0.4197], ["Ga", 0.5, 0.3333, 0.4197], ["Ga", 0.6667, 0.6667, 0.4197], ["Ga", 0.8333, 1.0, 0.4197], ["Ga", 0.6667, 0.1667, 0.4197], ["Ga", 0.8333, 0.5, 0.4197], ["Ga", 0.0, 0.8333, 0.4197], ["Ga", 1.0, 0.3333, 0.4197], ["N", 0.0, 0.5, 0.4065], ["N", 0.1667, 0.8333, 0.4065], ["N", 0.0, 0.0, 0.4065], ["N", 0.1667, 0.3333, 0.4065], ["N", 0.3333, 0.6667, 0.4065], ["N", 0.3333, 0.1667, 0.4065], ["N", 0.5, 0.5, 0.4065], ["N", 0.6667, 0.8333, 0.4065], ["N", 0.5, 0.0, 0.4065], ["N", 0.6667, 0.3333, 0.4065], ["N", 0.8333, 0.6667, 0.4065], ["N", 0.8333, 0.1667, 0.4065], ["Ga", 0.0, 0.5, 0.3659], ["Ga", 0.1667, 0.8333, 0.3659], ["Ga", 0.0, 0.0, 0.3659], ["Ga", 0.1667, 0.3333, 0.3659], ["Ga", 0.3333, 0.6667, 0.3659], ["Ga", 0.3333, 0.1667, 0.3659], ["Ga", 0.5, 0.5, 0.3659], ["Ga", 0.6667, 0.8333, 0.3659], ["Ga", 0.5, 0.0, 0.3659], ["Ga", 0.6667, 0.3333, 0.3659], ["Ga", 0.8333, 0.6667, 0.3659], ["Ga", 0.8333, 0.1667, 0.3659], ["N", 0.1667, 0.6667, 0.3527], ["N", 0.3333, 1.0, 0.3527], ["N", 0.1667, 0.1667, 0.3527], ["N", 0.3333, 0.5, 0.3527], ["N", 0.5, 0.8333, 0.3527], ["N", 0.5, 0.3333, 0.3527], ["N", 0.6667, 0.6667, 0.3527], ["N", 0.8333, 1.0, 0.3527], ["N", 0.6667, 0.1667, 0.3527], ["N", 0.8333, 0.5, 0.3527], ["N", 0.0, 0.8333, 0.3527], ["N", 1.0, 0.3333, 0.3527], ["H", 0.3333, 1.0, 0.3316], ["H", 0.1667, 0.1667, 0.3316], ["H", 0.3333, 0.5, 0.3316], ["H", 0.5, 0.8333, 0.3316], ["H", 0.6667, 0.6667, 0.3316], ["H", 0.6667, 0.1667, 0.3316], ["H", 0.8333, 0.5, 0.3316], ["H", 0.0, 0.8333, 0.3316], ["H", 1.0, 0.3333, 0.3316], ["Ga", 0.0047, 0.4953, 0.9985], ["Ga", 0.1712, 0.8307, 0.0026], ["Ga", 0.9997, 0.9951, 0.0015], ["Ga", 0.1741, 0.3299, 0.9987], ["Ga", 0.3343, 0.6644, 0.9995], ["Ga", 0.3324, 0.1619, 0.0019], ["Ga", 0.5054, 0.5038, 0.9992], ["Ga", 0.6657, 0.824, 0.9989], ["Ga", 0.506, 0.9973, 0.0005], ["Ga", 0.671, 0.3285, 0.0003], ["Ga", 0.8394, 0.6615, 0.0014], ["Ga", 0.838, 0.1615, 0.9997], ["N", 0.1673, 0.662, 0.0137], ["N", 0.3388, 0.9978, 0.0142], ["N", 0.166, 0.1624, 0.0139], ["N", 0.3376, 0.4986, 0.0131], ["N", 0.5025, 0.829, 0.0134], ["N", 0.5029, 0.3333, 0.0117], ["N", 0.6731, 0.6632, 0.0133], ["N", 0.8313, 0.9923, 0.0135], ["N", 0.6714, 0.1636, 0.0138], ["N", 0.8377, 0.4945, 0.0135], ["N", 0.0038, 0.8305, 0.0141], ["N", 0.0057, 0.3302, 0.0126], ["Ga", 0.1665, 0.6651, 0.0538], ["Ga", 0.3345, 0.9997, 0.0543], ["Ga", 0.166, 0.1668, 0.054], ["Ga", 0.3336, 0.4998, 0.0534], ["Ga", 0.5003, 0.8326, 0.0536], ["Ga", 0.501, 0.3343, 0.0532], ["Ga", 0.6673, 0.6667, 0.0537], ["Ga", 0.8322, 0.9989, 0.0536], ["Ga", 0.6675, 0.1661, 0.0538], ["Ga", 0.8345, 0.4991, 0.0537], ["Ga", 0.0003, 0.8332, 0.0543], ["Ga", 0.0009, 0.3332, 0.0531], ["N", 0.0, 0.5, 0.067], ["N", 0.1667, 0.8333, 0.067], ["N", 0.0, 0.0, 0.067], ["N", 0.1667, 0.3333, 0.067], ["N", 0.3333, 0.6667, 0.067], ["N", 0.3333, 0.1667, 0.067], ["N", 0.5, 0.5, 0.067], ["N", 0.6667, 0.8333, 0.067], ["N", 0.5, 0.0, 0.067], ["N", 0.6667, 0.3333, 0.067], ["N", 0.8333, 0.6667, 0.067], ["N", 0.8333, 0.1667, 0.067], ["Ga", 0.0, 0.5, 0.1076], ["Ga", 0.1667, 0.8333, 0.1076], ["Ga", 0.0, 0.0, 0.1076], ["Ga", 0.1667, 0.3333, 0.1076], ["Ga", 0.3333, 0.6667, 0.1076], ["Ga", 0.3333, 0.1667, 0.1076], ["Ga", 0.5, 0.5, 0.1076], ["Ga", 0.6667, 0.8333, 0.1076], ["Ga", 0.5, 0.0, 0.1076], ["Ga", 0.6667, 0.3333, 0.1076], ["Ga", 0.8333, 0.6667, 0.1076], ["Ga", 0.8333, 0.1667, 0.1076], ["N", 0.1667, 0.6667, 0.1208], ["N", 0.3333, 1.0, 0.1208], ["N", 0.1667, 0.1667, 0.1208], ["N", 0.3333, 0.5, 0.1208], ["N", 0.5, 0.8333, 0.1208], ["N", 0.5, 0.3333, 0.1208], ["N", 0.6667, 0.6667, 0.1208], ["N", 0.8333, 1.0, 0.1208], ["N", 0.6667, 0.1667, 0.1208], ["N", 0.8333, 0.5, 0.1208], ["N", 0.0, 0.8333, 0.1208], ["N", 1.0, 0.3333, 0.1208], ["Ga", 0.1667, 0.6667, 0.1614], ["Ga", 0.3333, 1.0, 0.1614], ["Ga", 0.1667, 0.1667, 0.1614], ["Ga", 0.3333, 0.5, 0.1614], ["Ga", 0.5, 0.8333, 0.1614], ["Ga", 0.5, 0.3333, 0.1614], ["Ga", 0.6667, 0.6667, 0.1614], ["Ga", 0.8333, 1.0, 0.1614], ["Ga", 0.6667, 0.1667, 0.1614], ["Ga", 0.8333, 0.5, 0.1614], ["Ga", 0.0, 0.8333, 0.1614], ["Ga", 1.0, 0.3333, 0.1614], ["N", 0.0, 0.5, 0.1746], ["N", 0.1667, 0.8333, 0.1746], ["N", 0.0, 0.0, 0.1746], ["N", 0.1667, 0.3333, 0.1746], ["N", 0.3333, 0.6667, 0.1746], ["N", 0.3333, 0.1667, 0.1746], ["N", 0.5, 0.5, 0.1746], ["N", 0.6667, 0.8333, 0.1746], ["N", 0.5, 0.0, 0.1746], ["N", 0.6667, 0.3333, 0.1746], ["N", 0.8333, 0.6667, 0.1746], ["N", 0.8333, 0.1667, 0.1746], ["Ga", 0.0, 0.5, 0.2152], ["Ga", 0.1667, 0.8333, 0.2152], ["Ga", 0.0, 0.0, 0.2152], ["Ga", 0.1667, 0.3333, 0.2152], ["Ga", 0.3333, 0.6667, 0.2152], ["Ga", 0.3333, 0.1667, 0.2152], ["Ga", 0.5, 0.5, 0.2152], ["Ga", 0.6667, 0.8333, 0.2152], ["Ga", 0.5, 0.0, 0.2152], ["Ga", 0.6667, 0.3333, 0.2152], ["Ga", 0.8333, 0.6667, 0.2152], ["Ga", 0.8333, 0.1667, 0.2152], ["N", 0.1667, 0.6667, 0.2284], ["N", 0.3333, 1.0, 0.2284], ["N", 0.1667, 0.1667, 0.2284], ["N", 0.3333, 0.5, 0.2284], ["N", 0.5, 0.8333, 0.2284], ["N", 0.5, 0.3333, 0.2284], ["N", 0.6667, 0.6667, 0.2284], ["N", 0.8333, 1.0, 0.2284], ["N", 0.6667, 0.1667, 0.2284], ["N", 0.8333, 0.5, 0.2284], ["N", 0.0, 0.8333, 0.2284], ["N", 1.0, 0.3333, 0.2284], ["H", 0.3333, 1.0, 0.2495], ["H", 0.1667, 0.1667, 0.2495], ["H", 0.3333, 0.5, 0.2495], ["H", 0.5, 0.8333, 0.2495], ["H", 0.6667, 0.6667, 0.2495], ["H", 0.6667, 0.1667, 0.2495], ["H", 0.8333, 0.5, 0.2495], ["H", 0.0, 0.8333, 0.2495], ["H", 1.0, 0.3333, 0.2495], ["O", 0.32, 0.4881, 0.7202], ["O", 0.0545, 0.756, 0.7738], ["N", 0.034, 0.6688, 0.6705], ["O", 0.967, 0.2459, 0.8251], ["Ga", 0.696, 0.4186, 0.7529], ["O", 0.8683, 0.6546, 0.9631], ["N", 0.8161, 0.3353, 0.6799], ["N", 0.0124, 0.4903, 0.9578], ["N", 0.5475, 0.115, 0.8219], ["O", 0.0051, 0.0187, 0.6201], ["O", 0.2683, 0.5038, 0.663], ["Ga", 0.4847, 0.4022, 0.7963], ["Ga", 0.6546, 0.0679, 0.749], ["N", 0.3492, 0.212, 0.853], ["O", 0.4856, 0.1883, 0.6653], ["Ga", 0.6655, 0.518, 0.6354], ["O", 0.4831, 0.9643, 0.7294], ["Ga", 0.0138, 0.3162, 0.9456], ["O", 0.0422, 0.8519, 0.9124], ["Ga", 0.1669, 0.9257, 0.7916], ["N", 0.8443, 0.1508, 0.96], ["O", 0.6908, 0.1508, 0.909], ["O", 0.3335, 0.3592, 0.8157], ["Ga", 0.1628, 0.37, 0.7438], ["Ga", 0.2656, 0.2261, 0.9374], ["Ga", 0.278, 0.1021, 0.8837], ["Ga", 0.1197, 0.6338, 0.7573], ["B", 0.0238, 0.2155, 0.8472], ["Ga", 0.1554, 0.8071, 0.6956], ["Ga", 0.2134, 0.3682, 0.69], ["O", 0.7343, 0.4643, 0.7145], ["N", 0.1667, 0.2822, 0.8536], ["Ga", 0.4398, 0.662, 0.8895], ["Ga", 0.8133, 0.4583, 0.8706], ["O", 0.3034, 0.9933, 0.9128], ["O", 0.4541, 0.0009, 0.6163], ["Ga", 0.905, 0.2981, 0.7736], ["Ga", 0.6316, 0.31, 0.6893], ["N", 0.0802, 0.4449, 0.7646], ["O", 0.3056, 0.9327, 0.8124], ["Ga", 0.9936, 0.657, 0.6348], ["B", 0.7483, 0.7437, 0.7359], ["O", 0.653, 0.8909, 0.62], ["O", 0.8567, 0.354, 0.8076], ["O", 0.0658, 0.6433, 0.7207], ["O", 0.0498, 0.3001, 0.7102], ["O", 0.2351, 0.2444, 0.7371], ["Ga", 0.497, 0.8318, 0.9446], ["O", 0.7739, 0.6949, 0.7103], ["Ga", 0.0033, 0.8249, 0.9479], ["O", 0.0927, 0.0318, 0.7737], ["Ga", 0.3189, 0.1302, 0.6872], ["O", 0.1775, 0.7341, 0.91], ["Ga", 0.8944, 0.9612, 0.777], ["Ga", 0.6657, 0.2531, 0.7985], ["Ga", 0.8623, 0.3071, 0.643], ["N", 0.5005, 0.5221, 0.6251], ["O", 0.173, 0.8319, 0.9632], ["B", 0.6855, 0.0151, 0.633], ["O", 0.7858, 0.4765, 0.9108], ["O", 0.0322, 0.8789, 0.8229], ["B", 0.1752, 0.8576, 0.9027], ["O", 0.4934, 0.8222, 0.9082], ["Ga", 0.4273, 0.3698, 0.7308], ["Ga", 0.822, 0.9755, 0.9461], ["Ga", 0.4961, 0.1728, 0.6294], ["O", 0.4424, 0.3053, 0.9225], ["O", 0.9589, 0.2176, 0.6592], ["Ga", 0.7271, 0.7738, 0.8857], ["Ga", 0.8463, 0.4882, 0.9451], ["B", 0.6866, 0.5598, 0.7001], ["N", 0.1682, 0.9789, 0.7037], ["Ga", 0.5261, 0.2481, 0.8438], ["O", 0.8251, 0.943, 0.9098], ["O", 0.3518, 0.2013, 0.6164], ["N", 0.6497, 0.6414, 0.9178], ["Ga", 0.4564, 0.665, 0.6486], ["Ga", 0.872, 0.2063, 0.695], ["Ga", 0.838, 0.2063, 0.8865], ["Ga", 0.3428, 0.3484, 0.6364], ["N", 0.3309, 0.6834, 0.622], ["O", 0.617, 0.3822, 0.8145], ["B", 0.378, 0.9132, 0.7548], ["Ga", 0.1686, 0.5082, 0.6335], ["O", 0.7032, 0.5118, 0.671], ["Ga", 0.1709, 0.6605, 0.9429], ["Ga", 0.3181, 0.8397, 0.6376], ["Ga", 0.5004, 0.6546, 0.712], ["B", 0.4433, 0.0047, 0.805], ["N", 0.9903, 0.4775, 0.6219], ["O", 0.5396, 0.5099, 0.7027], ["O", 0.5717, 0.6996, 0.8645], ["N", 0.833, 0.3113, 0.8577], ["Ga", 0.1776, 0.328, 0.8909], ["Ga", 0.9863, 0.013, 0.8887], ["Ga", 0.0701, 0.1536, 0.6451], ["Ga", 0.5397, 0.9335, 0.6917], ["O", 0.4662, 0.2432, 0.7121], ["Ga", 0.681, 0.1591, 0.9452], ["O", 0.9711, 0.9598, 0.9634], ["Ga", 0.9242, 0.5299, 0.6957], ["O", 0.6434, 0.0366, 0.6573], ["O", 0.6548, 0.3436, 0.6189], ["Ga", 0.332, 0.5105, 0.9438], ["N", 0.3076, 0.4997, 0.906], ["O", 0.1874, 0.9001, 0.8739], ["N", 0.8964, 0.8588, 0.8625], ["O", 0.1782, 0.3413, 0.6181], ["O", 0.9595, 0.6062, 0.8564], ["N", 0.3314, 0.6711, 0.9601], ["O", 0.3401, 0.8862, 0.674], ["O", 0.7005, 0.3257, 0.9624], ["N", 0.8513, 0.7896, 0.7578], ["Ga", 0.0224, 0.7847, 0.8562], ["B", 0.9192, 0.8959, 0.8316], ["Ga", 0.3477, 0.003, 0.9483], ["O", 0.8531, 0.9372, 0.8146], ["O", 0.7762, 0.1474, 0.618], ["O", 0.9292, 0.1237, 0.8672], ["O", 0.298, 0.9898, 0.7578], ["N", 0.7187, 0.2602, 0.7602], ["N", 0.1909, 0.3319, 0.9589], ["O", 0.8327, 0.6461, 0.6183], ["N", 0.6562, 0.8079, 0.9586], ["N", 0.2408, 0.2383, 0.6674], ["B", 0.6189, 0.6678, 0.9445], ["O", 0.8357, 0.095, 0.7664], ["B", 0.8871, 0.3067, 0.8316], ["O", 0.6292, 0.7519, 0.7387], ["N", 0.5393, 0.4343, 0.7611], ["B", 0.9156, 0.7061, 0.7652], ["O", 0.6219, 0.3986, 0.8708], ["O", 0.4871, 0.9762, 0.7785], ["Ga", 0.5952, 0.4501, 0.9064], ["O", 0.5131, 0.5491, 0.9609], ["N", 0.5093, 0.0021, 0.9605], ["O", 0.7216, 0.0625, 0.7109], ["O", 0.8564, 0.5653, 0.764], ["B", 0.2875, 0.2863, 0.8404], ["O", 0.0068, 0.3059, 0.9081], ["N", 0.5198, 0.7596, 0.6812], ["O", 0.3018, 0.767, 0.7546], ["N", 0.1578, 0.1496, 0.9051], ["O", 0.2987, 0.1233, 0.9647], ["Ga", 0.1846, 0.0465, 0.7402], ["O", 0.1539, 0.8116, 0.6184]]}, "definitions": "The barrier for holes is the channel's valence edge less the insulator's, and that for electrons is the insulator's conduction edge less the channel's. By our own rule, the glass's valence edge passes over one filled level for every 20 anions, which in oxides usually puts it 0.2 to 0.7 eV under the highest, and with nitrogen can put it further. Its conduction edge passes over up to as many empty levels that are spread over fewer than ten atoms.", "run_times": ["r²SCAN and HSE06 on the channel's crystal (4 atoms): 11 s on 16 vCPUs (Intel Xeon).", "melt, quench and vibrations of the glass with PET-MAD, 6 runs (129 atoms): 1,015 to 3,380 s each on 4 vCPUs (AMD EPYC, Intel Xeon).", "r²SCAN relaxation of the glass in the DFT code, 6 runs (129 atoms): 356 to 575 s each on 16 vCPUs (Intel Xeon).", "levels of the glass in the DFT code, once with HSE06 and twice with dielectric-dependent PBE0, 6 runs (129 atoms): 550 to 1,030 s each on 16 vCPUs (Intel Xeon).", "melt and quench of the insulator on the channel with PET-MAD, 10 runs (314 atoms): 778 to 2,896 s each on 16 vCPUs (AMD EPYC, Intel Xeon).", "r²SCAN relaxation of the stack in the DFT code, 10 runs (404 atoms): 396 to 1,041 s each on 16 vCPUs (Intel Xeon)."]}